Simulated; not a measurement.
{"formula": "CdS0.25Te0.75", "space_group": "P6_3mc", "property": "random alloy", "of": {"alloy": "CdS1-xTex", "x": 0.75}, "method": {"name": "r²SCAN+rVV10 on a special quasirandom cell of 80 atoms, at 0 K and without the entropy of mixing; the gap is HSE06's without spin–orbit coupling, self-consistent on one k-point, plus what a dense mesh adds in the end members, and with degenerate band edges averaged", "program": "The DFT code, and icet 4.0 for the arrangement", "known_error": "In our tests on 14 alloys of tetrahedral semiconductors, the gap (with spin–orbit coupling, where that was calculated) was on average 0.2 eV narrower than the measured one (mostly at low temperature); outside the nitrides the bowing was on average 0.1 eV off, and usually too small; and six alloys' interaction parameters lay on average 0.03 eV from those fitted to phase diagrams, usually above."}, "notes": ["The distances are means over each shared site's 4 nearest atoms.", "The formation energy is relative to hcp Cd, trigonal Te and orthorhombic S₈."], "values": {"band_gap_eV": 1.47, "band_gap_with_spin_orbit_eV": 1.24, "gap_type": "direct", "valence_top_at": "Γ", "conduction_bottom_at": "Γ", "bowing_at_this_x_eV": 1.57, "bowing_with_spin_orbit_eV": 1.74, "end_members_gaps_in_this_structure_eV": {"CdS": 2.23, "CdTe": 1.61}, "mixing_energy_meV_per_atom": 21.3, "interaction_parameter_eV_per_shared_site": 0.227, "formation_energy_eV_per_atom": -0.561, "density_g_per_cm3": 5.62, "volume_Å3_per_atom": 31.93, "volume_above_vegards_law_percent": -0.4, "mean_nearest_neighbour_distances_Å": {"Cd–S": 2.58, "Cd–Te": 2.81}}, "structure": {"cell": {"a": 4.48, "c": 7.348}, "sites": [["Cd", "2b", "1/3", "2/3", 0], [{"S": 0.25, "Te": 0.75}, "2b", "1/3", "2/3", 0.3745]], "relaxed_in": "r²SCAN+rVV10", "starting_structure": "one between the relaxed CdS and CdTe, both begun in the structure of CdS, which is a measured one from the Crystallography Open Database"}, "ground_state": {"method": "r²SCAN+rVV10", "program": "dft", "energy_above_hull_meV_per_atom": 23}, "notes_on_the_results": {"notes": ["The gap with spin–orbit coupling is HSE06's, less the 0.23 eV that the coupling takes from r²SCAN+rVV10's gap in this cell.", "The structure is the supercell's average, in CdS's symmetry, and the atoms lie up to 0.39 Å from its sites. A learned potential took the relaxation's first steps, and DFT finished it.", "Another structure of this formula, one from Alexandria in space group Pmn2_1, lies 10 meV per atom below the crystal. That structure has a formation energy of −0.570 eV per atom and 32.0 Å³ per atom, and is listed with 16 atoms in its primitive cell. On its own mesh of k-points, that structure's gap is 1.2 eV in r²SCAN+rVV10."]}, "run_times": {"this_property": ["r²SCAN+rVV10 single point, 6 runs (4 atoms): from 6 s (486 k-points) to 28 s (160 k-points) on 4 vCPUs, summing to 85 s.", "r²SCAN+rVV10 relaxation, 2 runs (4 atoms): 16 s (144 k-points, 4 steps) and 30 s (75 k-points, 7 steps) on 4 vCPUs.", "r²SCAN+rVV10 relaxation (80 atoms, 2×2×2 k-mesh, 4 steps): 16 min on 16 vCPUs (AMD EPYC).", "r²SCAN+rVV10 single point with band energies, 6 runs (4 atoms): from 5 s (75 k-points, bands at 3 k-points) to 15 s (20 k-points, bands at 1 k-point) on 4 vCPUs, summing to 57 s.", "r²SCAN+rVV10 single point with band energies (80 atoms, 1 k-point, bands at 1 k-point): 1.7 min on 16 vCPUs (AMD EPYC).", "The learned potential PET-MAD, first guess at the structure, which DFT may not use (4 atoms): 12 s on 4 vCPUs (AMD EPYC).", "The learned potential PET-MAD, relaxations of the shaken end members, with the choice of their supercell (80 atoms): 43 s on 4 vCPUs (AMD EPYC).", "HSE06 single point with band energies, 4 runs (4 atoms, bands at 1 k-point): from 11 s to 29 s (both of those: 20 k-points) on 16 vCPUs (AMD EPYC), summing to 68 s.", "icet and the learned potential PET-MAD, search for a special quasirandom structure, and its relaxation to start DFT from (80 atoms): 45 s on 4 vCPUs (AMD EPYC).", "r²SCAN+rVV10+SOC single point with band energies, 2 runs (4 atoms, 20 k-points, bands at 1 k-point): 28 to 46 s each on 4 vCPUs (Intel Xeon).", "r²SCAN+rVV10+SOC single point with band energies (80 atoms, 1 k-point, bands at 1 k-point): 12 min on 32 vCPUs (AMD EPYC).", "HSE06 single point with unfolded bands (80 atoms, 1 k-point, bands at 1 k-point): 11 min on 32 vCPUs (AMD EPYC).", "Together these used 18 vCPU-hours.", "Its runs, timed or not, include those on its pure end members."]}}